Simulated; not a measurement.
{"formula": "Na3Eu3GaSb4", "space_group": "P6_3mc", "property": "Mössbauer parameters", "of": {"nucleus": "151Eu"}, "method": {"name": "r²SCAN+rVV10", "program": "dft", "known_error": "In our tests its isomer shifts missed 26 measured ones by 1.3 mm/s on average, of a range of 14."}, "notes": ["The parameters are for atoms at rest. Velocities are for the γ ray of 21.54 keV. The coupling is eQVzz, for the ground level's tabulated quadrupole moment Q of +903 mb (Stone, IAEA, INDC(NDS)-0833, 2021).", "The isomer shift is against EuF₃, from the density at the nucleus by a straight line that is fitted to the measured shifts of 26 sites. It spreads the shifts of Eu(II) about half as widely again as they are measured. For Eu(III) it has held only in oxides and a fluoride. Beside Cl and Br, r²SCAN left that ion partly divalent, and its shift 4 mm/s too low. We haven't compared this nucleus's calculated couplings with measured ones.", "Spin–orbit coupling is left out, which can move the gradients at and beside Eu and Sb. In our tests it moved some heavy elements' by next to nothing, and Bi's in Bi₂Se₃ by over half.", "The gradients are those of the magnetic state, whose order, uneven filling of the orbitals or slight distortion can give a site a gradient or an asymmetry that the structure's symmetry forbids.", "In a metal, Eu that is really trivalent or of intermediate valence can come out too nearly divalent, with a shift that is several mm/s too low.", "The remaining notes are on the crystal's structure and ground state.", "r²SCAN can make the volume of a compound of divalent Eu 5% too small."], "caution": "The crystal's structure or ground state is in some doubt; see the notes after the results.", "structure": {"cell": {"a": 10.084, "c": 7.681}, "sites": [["Na", "6c", 0.1402, 0.8598, 0], ["Eu", "6c", 0.484, 0.516, 0.3184], ["Ga", "2b", "1/3", "2/3", 0.6887], ["Sb", "2b", "1/3", "2/3", 0.0516], ["Sb", "6c", 0.1869, 0.8131, 0.5887]], "relaxed_in": "r²SCAN+rVV10", "starting_structure": "a guess, made by putting other elements into another crystal's structure, and relaxing or resizing it with learned potentials"}, "values": {"sites": {"Eu": {"isomer_shift_mm_per_s": -10.9, "quadrupole_coupling_mm_per_s": 5.42, "Vzz_1e21_V_per_m2": 4.31, "asymmetry": 0.76, "Vzz_axis": "towards a neighbouring Sb"}}}, "ground_state": {"method": "r²SCAN+rVV10", "program": "dft", "energy_above_hull_meV_per_atom": 0, "magnetic_order": "ferromagnetic"}, "notes_on_the_results": {"notes": ["No hyperfine field is given, since in our tests at Eu and Gd its contact part was 3 to 8 times the whole measured field.", "The remaining notes are on the crystal's structure and ground state.", "r²SCAN puts europium's filled 4f states too high, which often closes a gap, and then makes its magnetic order unreliable. In that functional the crystal's electrons nearly fill whole bands, so the real one may well be a semiconductor.", "Spin–orbit coupling takes the ground state's density of states at the Fermi level from 0.10 to 0.47 per eV per atom.", "r²SCAN+rVV10 can choose the wrong magnetic order in a metal."]}, "run_times": {"this_property": ["r²SCAN+rVV10 single point with electric field gradients, 2 runs (22 atoms, spin-polarised): 4.1 min (175 k-points) and 5.8 min (441 k-points) on 16 vCPUs (Intel Xeon)."]}}